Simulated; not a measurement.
{"formula": "RbBaAs", "space_group": "Pnma", "property": "refractive index and optical absorption", "method": {"name": "r²SCAN+rVV10 by independent particles, moved to HSE06's gap, without excitons, local fields, phonons or spin–orbit coupling", "program": "dft", "known_error": "In our tests on 54 crystals with direct gaps over 1.2 eV, it missed the refractive index measured below the gap by 3% on average, while Abbe numbers were about a quarter too high, and absorption near the edge was often only half the measured."}, "notes": ["The onsets share the error of HSE06's gap. In our tests on 150 semiconductors to which it gave 1 to 4 eV, HSE06 missed the measured gap by 0.3 eV on average, and was up to about 1 eV too narrow in ionic ones.", "The remaining notes are on the crystal's structure and ground state.", "The gap in r²SCAN+rVV10 is typically 20 to 30% too narrow, by our tests."], "caution": "Some of these results are doubtful; see the notes after them.", "values": {"refractive_index_at_long_wavelengths": 2.55, "electronic_permittivity": 6.53, "refractive_index_at_589_nm": 3.11, "refractive_index_at_589_nm_by_polarisation": {"along a": 3.33, "along b": 3.0, "along c": 2.99}, "birefringence_at_long_wavelengths": 0.067, "birefringence_at_589_nm": 0.34, "abbe_number": null, "onset_of_direct_absorption_at_1_per_μm_eV": 2.12, "onset_above_band_gap_eV": 0.46, "onset_of_direct_absorption_at_10_per_μm_eV": 2.54, "direct_absorption_at_589_nm_per_μm": 0.85, "efficiency_of_an_ideal_solar_cell_0.5_μm_thick_by_direct_absorption_percent": 15.0}, "structure": {"cell": {"a": 8.711, "b": 5.491, "c": 9.574}, "sites": [["Rb", "4c", 0.0101, 0.25, 0.1807], ["Ba", "4c", 0.1608, 0.25, 0.5881], ["As", "4c", 0.2851, 0.25, 0.9076]], "relaxed_in": "r²SCAN+rVV10", "starting_structure": "a calculated one from the Open Quantum Materials Database"}, "ground_state": {"method": "r²SCAN+rVV10", "program": "dft", "energy_above_hull_meV_per_atom": 0, "magnetic_order": "none"}, "notes_on_the_results": {"notes": ["Every transition is moved up by 0.23 eV, which makes the least direct gap 1.66 eV, as in HSE06. That is also its band gap.", "The transition across r²SCAN+rVV10's least direct gap, at Γ, is forbidden or nearly so: its Kane energy 2|p|²/m is under 0.01 eV. The first transition at that point whose mean Kane energy is 1 eV or more lies 0.41 eV higher.", "Direct absorption that is under 1 per μm, but can still matter in a thick piece, begins at the least direct gap of 1.66 eV.", "Some polarisation reaches 1 per μm at 2.07 eV, and at 2.41 eV all of them do, a spread of 0.35 eV. By axis, it is first reached at 2.07 eV along a, 2.29 eV along b and 2.41 eV along c.", "Up to 9 eV, the mean ε₂, smoothed by 0.1 eV, has peaks of 9.6 at 3.0 eV and 11 at 3.6 eV.", "Light of 589 nm lies above the direct gap, so the index there is the real part of a complex one, which we haven't tested and which can change fast with the wavelength. The mean index rises by 0.8438 from 656 to 486 nm, for an Abbe number of 2.5, which doesn't count, since the crystal absorbs at or near those wavelengths.", "Sunlight (AM1.5G) offers 23.6 mA/cm² above the band gap of 1.66 eV, of which a film 500 nm thick on a mirror, with no reflection at its front, absorbs 12.1. With only the radiative loss of a perfect absorber with that gap, a film's efficiency would be 15.0%."]}, "run_times": {"this_property": ["HSE06 single point with band energies (12 atoms, 45 k-points, bands at 7 k-points): 22 s on 32 vCPUs (Intel Xeon).", "r²SCAN+rVV10 single point with independent-particle optics (12 atoms, 54 k-points, 165 bands, k·p interpolation between the k-points): 85 s on 4 vCPUs (Intel Xeon).", "r²SCAN+rVV10 single point with independent-particle optics (12 atoms, 54 k-points, 1 k-point for the optics, 42 empty bands): 40 s on 4 vCPUs (Intel Xeon).", "Together these used 20 vCPU-minutes."]}}